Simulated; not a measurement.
{"formula": "NbF5", "space_group": "C2/m", "property": "relaxed structure and ground state", "method": {"name": "LDA", "program": "dft", "in_general": "The crystal is relaxed with density functional theory in a plane-wave PAW code, using LDA, the local density approximation, with spin. DFT starts from a learned potential's guess (PET-MAD or PET-OMat) where that lies near the starting structure, and from the starting structure too where the guess goes far. A few collinear magnetic orders are tried wherever a moment survives, and the relaxation keeps the starting symmetry unless such an order lowers it. All this is at 0 K, for perfectly ordered crystals, without zero-point energy, spin–orbit coupling, a Hubbard U or long-range dispersion forces.", "caveats": ["Its PAW files were made for PBE, and in tests two programs' LDA formation energies typically differed by 0.01 eV per atom, and by 0.02 in oxides."]}, "structure": {"cell": {"a": 9.241, "b": 13.988, "c": 4.801, "beta": 98.69}, "sites": [["Nb", "4g", 0, 0.2062, 0], ["Nb", "4i", 0.264, 0, 0.7388], ["F", "4i", 0.1266, 0, 0.4178], ["F", "4i", 0.3498, 0, 0.1155], ["F", "8j", 0.114, 0.1867, 0.3466], ["F", "8j", 0.1233, 0.2919, 0.8715], ["F", "8j", 0.1241, 0.0967, 0.879], ["F", "8j", 0.1259, 0.4009, 0.3584]], "relaxed_in": "LDA", "starting_structure": "a calculated one from the Materials Project", "before_relaxation": {"space_group": "C2/m", "cell": {"a": 9.51, "b": 14.378, "c": 4.941, "beta": 98.57}, "sites": [["Nb", "4g", 0, 0.2051, 0], ["Nb", "4i", 0.2626, 0, 0.7419], ["F", "4i", 0.1276, 0, 0.4227], ["F", "4i", 0.3468, 0, 0.1153], ["F", "8j", 0.1129, 0.1861, 0.3434], ["F", "8j", 0.122, 0.2904, 0.873], ["F", "8j", 0.1235, 0.0963, 0.8799], ["F", "8j", 0.1273, 0.4021, 0.3538]]}}, "values": {"volume_Å3_per_atom": 12.78, "density_g_per_cm3": 4.07, "formation_energy_eV_per_atom": -3.291, "band_gap_eV": 5.02, "least_direct_gap_eV": 5.04, "magnetic_order": "none"}, "notes_on_the_results": {"notes": ["Relaxed NbF₅: space group C2/m, 24 atoms in the primitive cell, 12.78 Å³ per atom, 4.07 g/cm³", "Neighbours: Nb1 and Nb2 have 6 F at 1.82 to 2.05 Å [NbF₆ octahedron, uneven bonds, angles 82 to 99°]. F1, F2, F3, F4 and F6 have 1 Nb at 1.82 to 1.86 Å. F5 has 2 Nb at 2.05 Å (173° apart).", "The strongest bonds, judged by their lengths, form separate Nb₄F₂₀ groups, and the shortest contact between those is F–F at 2.58 Å.", "Formation energy: −3.291 eV per atom, from bcc Nb (space group Im-3m) and F₂ molecules.", "Magnetism: no moments survive from a start with parallel spins.", "Band gap (LDA): 5.02 eV, indirect, from a point near k = (0.1, 0.96, 0.26) to the zone-boundary point k = (0, 1, 0). The least direct gap is 5.04 eV, at a point near k = (0.13, 1, 0.2). Here k is in the reciprocal axes of the conventional cell."]}, "run_times": {"this_calculation": ["LDA single point (24 atoms, 36 k-points, spin-polarised): 23 s on 4 vCPUs (AMD EPYC).", "LDA relaxation, 2 runs (24 atoms): 8 s (36 k-points, 8 steps) and 11 s (128 k-points, 2 steps) on 16 vCPUs.", "LDA single point with band energies, 2 runs (24 atoms, 36 k-points): 8 s (bands at 91 k-points) and 9 s (bands at 68 k-points) on 16 vCPUs.", "LDA single point with band energies (24 atoms, 36 k-points, bands at 34 k-points): 17 s on 4 vCPUs (AMD EPYC).", "Together these used 12 vCPU-minutes."]}}